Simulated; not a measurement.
{"formula": "LiCuZrSe3", "space_group": "P2_1/m", "property": "effective masses", "method": {"name": "r²SCAN without spin–orbit coupling or phonons, as the bare bands' conductivity masses, averaged over each edge's carriers at 300 K", "program": "The DFT code and BoltzTraP2 26.3.1"}, "notes": ["A carrier's mass is the harmonic mean over directions.", "The distance to the next band is the least at one k-point, among the states within 0.1 eV of the edge.", "Coordinates of k are in the reciprocal axes of the conventional cell.", "The remaining notes are on the crystal's structure and ground state.", "r²SCAN puts Cu's and Ag's filled d levels too high, so such a compound's gap is typically 0.6 to 1.1 eV too narrow, and can close."], "caution": "Some of these results are doubtful; see the notes after them.", "structure": {"cell": {"a": 7.521, "b": 3.791, "c": 9.123, "beta": 104.25}, "sites": [["Li", "2e", 0.2352, 0.25, 0.2888], ["Cu", "2e", 0.0844, 0.25, 0.5898], ["Zr", "2e", 0.6865, 0.25, 0.177], ["Se", "2e", 0.0746, 0.25, 0.8498], ["Se", "2e", 0.5815, 0.25, 0.855], ["Se", "2e", 0.7391, 0.25, 0.4738]], "relaxed_in": "r²SCAN", "starting_structure": "a calculated one from the Alexandria database"}, "values": {"electron_mass_mₑ": 0.53, "electron_masses_by_direction_mₑ": {"along b": 0.31, "at 2° from a": 0.45, "at 2° from the normal to the ab plane": 5.0}, "electron_density_of_states_mass_mₑ": 0.79, "effective_density_of_conduction_states_at_300_K_per_cm3": 1.8e+19, "conduction_bottom_at": "zone-boundary point k = (0, 0, 0.5)", "distance_to_the_next_conduction_band_eV": 0.25, "hole_mass_mₑ": 0.87, "hole_masses_by_direction_mₑ": {"along b": 0.33, "at 19° from [101]": 3.1, "at 8° from [10−1]": 12}, "hole_density_of_states_mass_mₑ": 2.1, "effective_density_of_valence_states_at_300_K_per_cm3": 7.9e+19, "valence_top_at": "Γ", "distance_to_the_next_valence_band_eV": 0.27}, "ground_state": {"method": "r²SCAN", "program": "dft", "energy_above_hull_meV_per_atom": 6, "magnetic_order": "none"}, "notes_on_the_results": {"notes": ["The gap of these bands, 0.30 eV, is well under HSE06's with spin–orbit coupling, 0.81, so their edges may be other states than the real ones, or have other shapes."], "on_the_method": {"known_error": "These bands' gap is far from HSE06's, which our tests don't cover, and a light band's mass can then be off by a factor of two or more."}}, "run_times": {"this_property": ["r²SCAN single point with band energies, 6 runs (12 atoms, 84 k-points): from 12 s (bands at 64 k-points) to 29 s (bands at 320 k-points) on 16 vCPUs (Intel Xeon), summing to 2.0 min.", "BoltzTraP2, band interpolation and Boltzmann transport (12 atoms, 4 bands, 683 irreducible k-points): 32 s on 4 vCPUs (AMD EPYC).", "Together these used 34 vCPU-minutes."]}}